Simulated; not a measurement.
{"property": "adsorption energy beyond DFT", "adsorbate": "MoOCl4", "adsorbate_name": "tetrachlorooxomolybdenum", "adsorbate_formula": "Cl4MoO", "surface": "dried amorphous SiO₂, with strained, exposed Si and 1.4 free OH per nm²", "series": ["Adsorption of compounds of Mo on dried amorphous SiO₂, with strained, exposed Si and 1.4 free OH per nm², changing the ligands", "Adsorption of MoOCl4 on amorphous SiO₂, changing how the surface is ended"], "definition": "The energy of the slab with one adsorbate, less those of the relaxed clean slab and the free adsorbate, so that a negative one means binding. It has no zero-point, thermal or spin–orbit term.", "slab": "The slab was cut from a glass that the learned potential PET-MAD-S 1.6 quenched from the melt, and that r²SCAN+rVV10 relaxed to zero stress. Its lower part is held, and the cut bonds there are capped with H or OH. That potential chose which silanols to condense, and annealed the top, and r²SCAN+rVV10 then chose among several forms. Its cell has 58 O, 29 Si and 8 H, and one adsorbate on one side, which is 0.69 per nm².", "structures": "A value beyond DFT is from single points on r²SCAN+rVV10's lattice and structures, and not at its own minimum. The structure with the adsorbate is the lowest found in which it stays whole, from poses that learned potentials proposed. Its Mo is bonded to 1 O of the surface; 1 of its Cl is bonded to 1 Si of the surface. It accepts 1 hydrogen bond.", "methods": {"RPA": "Exact exchange and the RPA's correlation on PBEsol's orbitals, with PAW, cutoffs of 570 eV for the orbitals and 200 eV for the response, and the DFT code's own corrections for that cutoff and for the mesh. It takes the whole slab, without spin, in a cell 24 Å high, with the Γ point, and the free adsorbate in a box. rSE adds renormalised single excitations.", "CCSD(T)-corrected": "The slab's value in RPA+rSE, plus CCSD(T)'s less RPA+rSE's on the slab's atoms that lie round the adsorbate, which are cut alike from the clean slab. With H on their 11 cut bonds they make the cluster H12O8Si6. CCSD(T) is MP2, extrapolated from triple- and quadruple-zeta sets with half of the counterpoise correction, plus its difference from MP2 in the smaller set, with frozen cores, frozen natural orbitals and a tolerance of 1 meV. The sets are correlation-consistent, with diffuse functions on Cl and O, and core–valence ones on Mo, with a pseudopotential past Ni. The cluster's RPA is extrapolated like its MP2, and its functionals take the larger set.", "the functionals": "Plane-wave PAW DFT, with a dipole correction and Gaussian smearing of 0.01 eV, extrapolated to none. r²SCAN+rVV10 relaxed the slabs at a cutoff of 570 eV with the Γ point. rev-vdW-DF2, RPBE-D3, HSE06-D3 and ωB97M-V are self-consistent single points on those structures, at 510 eV (570 for ωB97M-V). D3 is the dftd3 library's, with zero damping for RPBE and Becke–Johnson damping for HSE06. The free adsorbate is in a box, at Γ. The DFT code's cutoffs are the middle of a smooth edge, and its single points have its search for lower electronic states. The slab's runs have no spin, and that with the adsorbate was tested for a magnetic state."}, "known_errors": {"beyond DFT": "This sort of face and adsorbate is unchecked against measurements. Against 14 measured energies of small molecules on hydroxylated silica, CCSD(T)-corrected erred by 0.43 eV (79%) on average, nearly all by binding too strongly, which missed our marks; r²SCAN+rVV10 erred by 0.51 eV (95%) in the same cases. All but one set a powder against the best site of one patch of glass, which is a hollow or a strained Si. In tests of convergence alone, a finer mesh or a higher response cutoff moved the RPA by 0.01 eV (1%) on average. A larger cluster moved the corrected value by 0.01 eV (1%). It also keeps the difference between RPA+rSE in plane waves and in Gaussians, which was 0.02 eV (2%) on average and 0.09 eV at most.", "the functionals": "Against 14 measured energies of small molecules on hydroxylated silica, r²SCAN+rVV10 failed our check. It missed them by 0.51 eV on average (95% of their mean), mostly binding too strongly, and changes between like cases by 0.30 eV (326%). The other methods' errors in the energies were 83% in rev-vdW-DF2, 78% in RPBE-D3, 101% in HSE06-D3 and 93% in ωB97M-V. All but one of those cases set a powder against the best site of a small patch of glass, which has deep hollows and strained Si. They leave out additions across a Si–O bond, by a rule made after the first results. On quartz, the one crystal, r²SCAN+rVV10's error was 5%. None of those adsorbates had Cl or Mo. In 76 adsorptions of molecules on silicon and, less often, its oxide and nitride, mostly weak ones, the mean differences from our values corrected to CCSD(T) were 8% (0.05 eV) for r²SCAN+rVV10, 10% for rev-vdW-DF2, 12% for ωB97M-V, 15% for RPBE-D3 and 17% for HSE06-D3. In 70 random cases, two searches that were at least as thorough as this one differed by over 0.05 eV in five (by up to 1.2 eV, or about 50%), and in a sixth only one of them found a minimum with the molecule whole. So a lower structure is missed in a few per cent or more. In 25 cases, 1.3 to 2 times the area moved the energy by 0.02 eV on average (1%), and 0.19 at most. In 27 cases on nine crystalline faces, a slab half as thick again moved it by 0.01 eV on average (1%) and 0.08 at most, but on rutile TiO₂(110) the thickness moved it by up to 0.3 eV (12%). "}, "notes": ["This is one patch of 1.5 nm² of one glass, whose sites differ from each other and from other patches'. It has strained small rings, and hollows about 5 Å deep. Its two silanols are a vicinal pair, with no hydrogen bond. One top Si is strongly flattened, and may be unusually reactive.", "The energies here count from a higher, metastable form.", "In r²SCAN+rVV10 the search also met a lower product of a reaction, so the whole adsorbate is at best metastable."], "by_how_much_each_binds_more_than_that_CCSD(T)_value_percent": {"RPA+rSE": 23, "RPA": -17, "r²SCAN+rVV10": 7, "rev-vdW-DF2": -13, "RPBE-D3": -22, "HSE06-D3": 13, "ωB97M-V": 7}, "parts_of_RPA+rSE_eV": {"without_correlation": 0.91, "RPA_correlation": -1.59, "single_excitations": -0.33}, "the_cluster": {"adsorption_energy_on_it_alone_eV": {"r²SCAN+rVV10": -0.43, "ωB97M-V": -0.41, "Hartree–Fock": 0.91, "MP2": -0.66, "RPA": -0.23, "RPA+rSE": -0.6, "CCSD(T)": -0.41}, "the_slab's_CCSD(T)_value_with_r²SCAN+rVV10_in_place_of_RPA+rSE_eV": -0.86, "whole_counterpoise_correction_of_extrapolated_MP2_eV": 0.043, "largest_T1_diagnostic": 0.026, "structure": {"about": "In Å, with z along the outward normal. The cluster's last 11 H are its caps.", "adsorbate": ["Mo 0.00 0.00 0.00", "O 0.61 -0.47 1.47", "Cl 1.59 1.63 -0.32", "Cl -1.65 1.45 0.47", "Cl 1.58 -1.54 -1.20", "Cl -1.47 -1.76 -0.18"], "cluster": ["Si 2.73 -2.99 -4.75", "O 1.30 -0.05 -4.12", "O 1.56 -2.49 -3.74", "Si -2.56 -1.58 -3.32", "O 0.97 4.48 -2.50", "Si 0.60 -1.23 -3.19", "Si -0.59 4.10 -2.86", "Si -1.44 1.09 -2.91", "O -2.67 -0.04 -2.72", "O -0.20 0.20 -2.23", "Si 2.57 4.75 -2.70", "O -0.93 -1.94 -3.20", "O -1.12 2.61 -2.38", "O 3.41 3.70 -1.79", "H 3.11 2.79 -1.78", "H 2.07 -3.56 -5.95", "H 3.64 -1.87 -5.12", "H 3.63 -4.06 -4.24", "H 1.48 0.32 -4.99", "H -2.78 -1.82 -4.77", "H -3.66 -2.43 -2.79", "H -0.75 4.26 -4.33", "H -1.49 5.00 -2.09", "H -1.64 1.37 -4.35", "H 2.85 4.52 -4.14", "H 3.18 6.05 -2.34"]}}, "run_times": ["r²SCAN+rVV10 and ωB97M-V on capped clusters or the free adsorbate, in a quadruple-zeta basis, in the DFT code (32 atoms): 15 s on one H100.", "r²SCAN+rVV10 and ωB97M-V on capped clusters or the free adsorbate, in a quadruple-zeta basis, in the DFT code (6 atoms): 15 s on 16 vCPUs (AMD EPYC).", "MP2 on capped clusters or the adsorbate, in triple- and quadruple-zeta bases, in the DFT code (32 atoms): 138 s on one H100.", "MP2 on capped clusters or the adsorbate, in triple- and quadruple-zeta bases, in the DFT code (6 atoms): 14 s on 16 vCPUs (AMD EPYC).", "the RPA on PBEsol's orbitals, for capped clusters or the adsorbate, in triple- and quadruple-zeta bases, in the DFT code (32 atoms): 88 s on one H100.", "the RPA on PBEsol's orbitals, for capped clusters or the adsorbate, in triple- and quadruple-zeta bases, in the DFT code (6 atoms): 14 s on 16 vCPUs (AMD EPYC).", "CCSD(T) on capped clusters or the free adsorbate, in a triple-zeta basis, in the DFT code (32 atoms): 43 s on one H100.", "CCSD(T) on capped clusters or the free adsorbate, in a triple-zeta basis, in the DFT code (6 atoms): 33 s on 16 vCPUs (AMD EPYC).", "the RPA on PBEsol's orbitals, in the DFT code (101 atoms): 100 s on one H100.", "the RPA on PBEsol's orbitals, in the DFT code (95 atoms): 83 s on one H200.", "the RPA on PBEsol's orbitals, for the free adsorbate, in the DFT code (6 atoms): 27 s on one H200."]}